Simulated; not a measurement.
{"formula": "ZnInGaO4", "space_group": "R3m", "property": "point defect", "of": {"defect": "Bi on Ga's site"}, "method": {"name": "HSE06 supercell at one k-point, with the atoms relaxed from where r²SCAN left them after a search in PBEsol, and corrected for its size, with r²SCAN's changes of energy in a larger supercell of 175 atoms", "program": "VASP 6.6.1, with our DFT code for the band gap and the permittivities, and pydefect 0.10.1 for the correction", "known_error": "This sort of defect wasn't checked systematically, but donors' levels deeper than 0.1 eV were 0.3 eV from measured ones on average, and anion vacancies' 0.5 eV; those tests had no larger supercell and no relaxation in the hybrid. This method failed a later check on impurities of many sorts, though it would have passed without the cases in Ge. It missed 11 of 52 measured levels, and we allowed at most a fifth. With each missed one put at a band edge, it was off by 17% of the gap on average, and a guess of mid-gap by 24%. That leaves out 54 more, which it hadn't settled or hadn't been run for. Of the 33 in hosts other than Ge it missed 2, and was off by 9%, against that guess's 24%."}, "notes": ["Charges from +2 to 0 were calculated, in a supercell of 63 atoms whose images lie 9.9 Å apart. There, at one mean-value k-point, away from Γ, VASP relaxed twelve defect structures with PBEsol, and then, with r²SCAN, the best at each charge that the defect held. A relaxation stops, often at its first step in the second functional, once it is predicted to gain under 4 meV more in the first or 8 meV in the second, and that gain is counted. One that runs out of steps may have up to 50 meV left. The size correction (after Kumagai and Oba) uses a static permittivity of 9.4 to 13.0 by axis.", "Only the nearest neighbours are listed, so longer bonds may be left out.", "The remaining notes are on the crystal's structure and ground state.", "The gap of an oxide of Zn, Cd, In or tetravalent Sn in r²SCAN is often half the real one."], "caution": "Some of these results are doubtful; see the notes after them.", "structure": {"cell": {"a": 3.311, "c": 25.764}, "sites": [["Zn", "3a", 0, 0, 0], ["In", "3a", 0, 0, 0.2157], ["Ga", "3a", 0, 0, 0.4316], ["O", "3a", 0, 0, 0.0977], ["O", "3a", 0, 0, 0.3553], ["O", "3a", 0, 0, 0.5074], ["O", "3a", 0, 0, 0.9235]], "relaxed_in": "r²SCAN", "starting_structure": "a calculated one from the Materials Project"}, "values": {"host_band_gap_eV": 3.03, "stable_charges": [2, 1, 0], "further_charges_may_be_stable": true, "transition_levels": [{"charges": "+2/+1", "above_valence_band_eV": 1.03, "below_conduction_band_eV": 2.0}, {"charges": "+1/0", "above_valence_band_eV": 1.46, "below_conduction_band_eV": 1.57}], "capture_of_a_carrier": {"charge_before": 1, "captures": "electron", "zero_phonon_line_eV": 1.57, "relaxation_energy_eV": 0.8, "mean_phonon_energy_meV": 72, "huang_rhys_factor": 11.2, "classical_barrier_to_nonradiative_capture_eV": 0.19, "emission_peak_if_radiative_eV": 0.78, "emission_width_at_300_K_eV": 0.6}}, "ground_state": {"method": "r²SCAN", "program": "our DFT code", "energy_above_hull_meV_per_atom": 22, "magnetic_order": "none"}, "notes_on_the_results": {"notes": ["VASP then relaxed the perfect cell and three of the defect's structures in HSE06, on the same lattice. The perfect cell's atoms moved by up to 0.02 Å, which gained 0.02 eV, and the defect's structures were given the same moves beforehand. The valence-band top is the perfect cell's highest level, moved by r²SCAN's step from its k-point to the true top. The gap of 3.03 eV is HSE06's by our DFT code on r²SCAN's structure, plus the 0.02 eV by which relaxing widened it at the cell's k-point.", "With r²SCAN, VASP also relaxed the states that are stable or nearly so in a larger supercell, of 175 atoms whose images lie 12.8 Å apart, and corrected them likewise. That changed their energies by −0.07 eV at +2, −0.13 eV at +1 and −0.19 eV at 0. HSE06 wasn't run in that cell, and its energies at those charges are given the same changes.", "As the Fermi level rises through the gap, the defect's charge goes from +2 to +1, then 0. (+2/+1) lies 1.03 eV above the valence-band top and 2.00 eV below the conduction-band bottom. (+1/0) lies 1.46 eV above the valence-band top and 1.57 eV below the conduction-band bottom. No negative state was found to be stable in the gap.", "Counting from the valence-band top, the study from r²SCAN's energies, in HSE06's gap of 3.01 eV on r²SCAN's structure, has (+2/+1) at 1.00 eV; (+1/0) at 1.52 eV.", "At a charge of +2, it has 5 O at 2.03 Å, where Ga had 5 O at 1.91 to 1.97 Å. At a charge of +1, with one unpaired electron and 89% of the atoms' spin on five O and one Bi, it has 5 O at 2.11 to 2.16 Å, where Ga had 5 O at 1.91 to 1.97 Å. At a charge of 0, it has 5 O at 2.18 to 2.26 Å, where Ga had 5 O at 1.91 to 1.97 Å.", "The defect's own relaxation in HSE06 gained 0.03 eV at +2, 0.02 eV at +1 and 0.02 eV at 0.", "At a charge of +1 the defect can capture an electron from the conduction-band bottom, which frees 1.57 eV. The atoms then move, by 1.3 amu^½ Å in mass-weighted distance, and give 0.80 eV to phonons, so the emission peaks at 0.78 eV. Of that relaxation, 0.31 eV is the correction for the cell's size, mostly for the ions' polarisation beyond it. The motion and its forces are only those within the cell. By the forces that set off that motion, the phonons' mean energy is 72 meV, and so the Huang–Rhys factor is 11. That makes the band 0.56 eV wide at half its height in the cold, and 0.60 eV at 300 K. The two states' parabolas cross 0.19 eV up, which is the classical barrier to capture without light. Any error in HSE06's gap passes into these energies. Stiff modes rule the phonons' mean energy, so the Huang–Rhys factor is a lower bound. In our one test, HSE06 put the emission of C in GaN 0.6 eV too low.", "Spin–orbit coupling is left out, and could move a level in the 6p shell of Bi by half an eV or more, though hardly one in its 6s shell. No run was made at a negative charge, since the search stops where PBEsol shows no level of the defect's own for more electrons, so such a state isn't ruled out.", "HSE06 often makes so wide a gap too narrow, by a few tenths of an eV or, in the widest, by over 2 eV, so levels may lie further from one edge or both than is given, and one just inside the true gap may be missed.", "The functionals r²SCAN, HSE06 and DD-RSH-CAM agree that this defect can turn positive (a donor level), and that it is stable at a charge of +2, +1 and 0. A level counts here however deep it is, and needn't dope the crystal. Further charges may be stable in each. Of the levels that can be compared, (+2/+1) differs most: r²SCAN, HSE06 and DD-RSH-CAM put it 33%, 34% and 47% of the way up their gaps, and differ by 14% of the gap. These results aren't independent: each hybrid starts from r²SCAN's structures and spins and tries no other charge, and r²SCAN takes HSE06's band edges.", "Across a series of dopants on Ga's site in this crystal, r²SCAN and HSE06 agree on the trend of the levels that both give as values. Among 9 dopants, 36 pairs of those levels have the same charges and lie at least 5% of the gap apart in some functional, and both put 36 of these pairs in the same order. That leaves out any level that one of them doesn't settle, on which they may agree less. On whether a dopant can turn positive, negative, both or neither anywhere in the gap, they agree for 14 of the 14 whose stable charges both give. DD-RSH-CAM has too few of those levels to be compared."]}, "run_times": {"this_property": ["Our DFT code, r²SCAN single point (7 atoms, 121 k-points): 4 s on 4 vCPUs (AMD EPYC).", "Our DFT code, HSE06 single point with band energies (7 atoms, 121 k-points, bands at 3 k-points): 31 s on 16 vCPUs (AMD EPYC).", "Our DFT code, r²SCAN single point with band energies (7 atoms, 432 k-points, bands at 4 k-points): 5 s on 4 vCPUs (AMD EPYC).", "Our DFT code, r²SCAN DFPT Γ-point phonons, permittivity and Born charges with their ground state (7 atoms, 256 k-points, further k-points of its own for the field's response): 15 s on 16 vCPUs (AMD EPYC).", "pydefect, finite-size charge corrections, 13 runs: 2 to 3 s each on 4 vCPUs (AMD EPYC), summing to 31 s.", "Its runs, timed or not, include those on the perfect crystal, and the semilocal search for the defect's structures."]}}